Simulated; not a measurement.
{"series": "Binding of C₆H₅N₃, to give M(I) with 1 × benzotriazole, at a net charge of +1", "what_changes": "the element M", "about": "These values are gathered from the members' own records, and the series may have further members that aren't given here. A pair of members is compared in the methods that have both. The methods disagree on it if two put it in opposite orders, each by more than any stated margin, and it's otherwise too close to tell if one is within that margin. Signs are counted likewise. A percentage is null where the mean size is within the margin. Agreement between methods doesn't show that they're right.", "quantities": [{"quantity": "log₁₀ K of binding, with 12 outer waters", "methods_and_checks": ["Single points in def2-TZVPD and SMD water, with any CCSD(T) in a local approximation (DLPNO) and near its basis limit, on B3LYP-D4's structures and vibrations of the lowest forms that a learned potential proposed, at 25 °C. Any CCSD(T) has ωB97M-V's outer waters. All methods share their arrangements, which scatter by about 6 kJ/mol a solute, so small differences between members may be chance. Against 553 binding constants that were measured, or follow from measured constants, ωB97M-V's values with 12 outer waters were 2.5 powers of ten off on average (50% of their mean size), with a mean error of +1.8. The other methods' average misses were: PBE0-D3(BJ) 3.3, r²SCAN-D4 2.9, CCSD(T) 2.5 (on 131). Between like-charged cases that differ only in the ion or the ligand, the 2741 changes were off by 67% of their measured mean size, and 92% of the 1754 of a power of ten or more had the right sign. Within one oxidation state, the 2708 changes were off by 67% of their measured mean size, and 92% of the 1736 of a power of ten or more had the right sign. The check of ωB97M-V, whose marks were 2 powers of ten, 50% and 85%, was missed."], "members": [{"member": "Cu", "note": "[Cu(H₂O)₄]⁺ + C₆H₅N₃ ⇌ [Cu(C₆H₅N₃)(H₂O)₂]⁺ + 2 H₂O.", "ωB97M-V": 3.5, "PBE0-D3(BJ)": 5.4, "r²SCAN-D4": 5.9, "CCSD(T)": 6.2}, {"member": "Ag", "note": "[Ag(H₂O)₄]⁺ + C₆H₅N₃ ⇌ [Ag(C₆H₅N₃)(H₂O)₃]⁺ + H₂O. Its record lists a doubt.", "ωB97M-V": 0.4, "PBE0-D3(BJ)": 0.9, "r²SCAN-D4": 1.1}, {"member": "Au", "note": "[Au(H₂O)₂]⁺ + C₆H₅N₃ ⇌ [Au(C₆H₅N₃)(H₂O)]⁺ + H₂O.", "ωB97M-V": 8.5, "PBE0-D3(BJ)": 9.9, "r²SCAN-D4": 9.2, "CCSD(T)": 10.1}], "agreement": {"margin": 0.5, "all methods": {"on_each_member's_sign": {"agree": 2, "disagree": 0, "too_close_to_tell": 1}, "on_each_pair's_order": {"agree": 3, "disagree": 0}}, "PBE0-D3(BJ) against ωB97M-V": {"on_each_member's_sign": {"agree": 2, "disagree": 0, "too_close_to_tell": 1}, "on_each_pair's_order": {"agree": 3, "disagree": 0}, "mean_difference": 1.27, "mean_absolute_difference_as_percent_of_the_mean_size": 30.6, "mean_absolute_difference_in_changes_between_members_as_percent_of_their_mean_size": 17.3}, "r²SCAN-D4 against ωB97M-V": {"on_each_member's_sign": {"agree": 2, "disagree": 0, "too_close_to_tell": 1}, "on_each_pair's_order": {"agree": 3, "disagree": 0}, "mean_difference": 1.27, "mean_absolute_difference_as_percent_of_the_mean_size": 30.6, "mean_absolute_difference_in_changes_between_members_as_percent_of_their_mean_size": 21.0}, "CCSD(T) against ωB97M-V": {"on_each_member's_sign": {"agree": 2, "disagree": 0}, "on_each_pair's_order": {"agree": 1, "disagree": 0}, "mean_difference": 2.15, "mean_absolute_difference_as_percent_of_the_mean_size": 35.8, "mean_absolute_difference_in_changes_between_members_as_percent_of_their_mean_size": 22.0}}}, {"quantity": "log₁₀ K of binding, with no outer waters", "methods_and_checks": ["Single points in def2-TZVPD and SMD water, with any CCSD(T) in a local approximation (DLPNO) and near its basis limit, on B3LYP-D4's structures and vibrations of the lowest forms that a learned potential proposed, at 25 °C. Each species' form was chosen by ωB97M-V, allowing for outer waters, and so needn't be its lowest without them, or in another method. Against 553 binding constants that were measured, or follow from measured constants, ωB97M-V's values with no outer waters were 9.3 powers of ten off on average (185% of their mean size), with a mean error of +9.3. The other methods' average misses were: PBE0-D3(BJ) 10.0, r²SCAN-D4 10.1, LC-ωPBE-D3(BJ) 10.4, CCSD(T) 9.1 (on 188). Between like-charged cases that differ only in the ion or the ligand, the 2741 changes were off by 121% of their measured mean size, and 93% of the 1754 of a power of ten or more had the right sign. Within one oxidation state, the 2708 changes were off by 120% of their measured mean size, and 93% of the 1736 of a power of ten or more had the right sign. The check of ωB97M-V, whose marks were 2 powers of ten, 50% and 85%, was missed."], "members": [{"member": "Cu", "note": "[Cu(H₂O)₄]⁺ + C₆H₅N₃ ⇌ [Cu(C₆H₅N₃)(H₂O)₂]⁺ + 2 H₂O.", "ωB97M-V": 4.9, "PBE0-D3(BJ)": 6.3, "r²SCAN-D4": 7.4, "LC-ωPBE-D3(BJ)": 7.1, "CCSD(T)": 7.6}, {"member": "Ag", "note": "[Ag(H₂O)₅]⁺ + C₆H₅N₃ ⇌ [Ag(C₆H₅N₃)(H₂O)₃]⁺ + 2 H₂O. Its record lists a doubt.", "ωB97M-V": -1.0, "PBE0-D3(BJ)": 0.6, "r²SCAN-D4": 0.1, "LC-ωPBE-D3(BJ)": 0.7, "CCSD(T)": 0.5}, {"member": "Au", "note": "[Au(H₂O)₂]⁺ + C₆H₅N₃ ⇌ [Au(C₆H₅N₃)(H₂O)]⁺ + H₂O.", "ωB97M-V": 9.2, "PBE0-D3(BJ)": 11.1, "r²SCAN-D4": 11.2, "LC-ωPBE-D3(BJ)": 10.8, "CCSD(T)": 10.8}], "agreement": {"margin": 0.5, "all methods": {"on_each_member's_sign": {"agree": 2, "disagree": 1}, "on_each_pair's_order": {"agree": 3, "disagree": 0}}, "PBE0-D3(BJ) against ωB97M-V": {"on_each_member's_sign": {"agree": 2, "disagree": 1}, "on_each_pair's_order": {"agree": 3, "disagree": 0}, "mean_difference": 1.63, "mean_absolute_difference_as_percent_of_the_mean_size": 32.5, "mean_absolute_difference_in_changes_between_members_as_percent_of_their_mean_size": 4.9}, "r²SCAN-D4 against ωB97M-V": {"on_each_member's_sign": {"agree": 2, "disagree": 0, "too_close_to_tell": 1}, "on_each_pair's_order": {"agree": 3, "disagree": 0}, "mean_difference": 1.87, "mean_absolute_difference_as_percent_of_the_mean_size": 37.1, "mean_absolute_difference_in_changes_between_members_as_percent_of_their_mean_size": 13.7}, "LC-ωPBE-D3(BJ) against ωB97M-V": {"on_each_member's_sign": {"agree": 2, "disagree": 1}, "on_each_pair's_order": {"agree": 3, "disagree": 0}, "mean_difference": 1.83, "mean_absolute_difference_as_percent_of_the_mean_size": 36.4, "mean_absolute_difference_in_changes_between_members_as_percent_of_their_mean_size": 5.9}, "CCSD(T) against ωB97M-V": {"on_each_member's_sign": {"agree": 2, "disagree": 0, "too_close_to_tell": 1}, "on_each_pair's_order": {"agree": 3, "disagree": 0}, "mean_difference": 1.93, "mean_absolute_difference_as_percent_of_the_mean_size": 38.4, "mean_absolute_difference_in_changes_between_members_as_percent_of_their_mean_size": 11.8}}}, {"quantity": "the product's shortest bond from the centre to that ligand, in Å", "methods_and_checks": ["B3LYP-D4 in C-PCM water, with no outer waters. Each species' form was chosen by ωB97M-V, allowing for outer waters, and so needn't be its lowest without them, or in another method."], "members": [{"member": "Cu", "note": "In [Cu(C₆H₅N₃)(H₂O)₂]⁺.", "B3LYP-D4": 1.912}, {"member": "Ag", "note": "In [Ag(C₆H₅N₃)(H₂O)₃]⁺.", "B3LYP-D4": 2.21}, {"member": "Au", "note": "In [Au(C₆H₅N₃)(H₂O)]⁺.", "B3LYP-D4": 2.009}]}]}